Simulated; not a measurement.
{"formula": "NaHgSb", "space_group": "P6_3mc", "property": "Bader charges", "method": {"name": "r²SCAN+rVV10, with Bader's analysis of the density", "program": "our DFT code", "known_error": "In our tests on over 100 crystals, our DFT code's and VASP's mean charges of an element differed by 0.01 e in the median, and by about 0.3 e at most, in perchlorates, where our DFT code's match a calculation with all the electrons."}, "notes": ["A Bader charge is not an oxidation state: in a salt it's usually smaller, and in an alloy it also counts how the atoms share the space.", "Our own script averages the atoms' charges, and gives any maximum of the density on a bond between two like atoms of a non-metal or metalloid to those atoms.", "Electrons between the atoms, as in an electride, count as an atom's unless the density has a maximum there.", "The values leave out spin–orbit coupling."], "caution": "The crystal's structure or ground state is in some doubt; see the notes after the results.", "structure": {"cell": {"a": 4.789, "c": 7.734}, "sites": [["Na", "2a", 0, 0, 0], ["Hg", "2b", "1/3", "2/3", 0.18], ["Sb", "2b", "1/3", "2/3", 0.7892]], "relaxed_in": "r²SCAN+rVV10", "starting_structure": "a calculated one from the Open Quantum Materials Database"}, "values": {"mean_charges_e": {"Na": 0.84, "Hg": -0.37, "Sb": -0.47}, "mean_basin_volumes_Å3": {"Na": 9.6, "Hg": 30.4, "Sb": 36.8}}, "ground_state": {"method": "r²SCAN+rVV10", "program": "our DFT code", "energy_above_hull_meV_per_atom": 0, "magnetic_order": "none"}, "notes_on_the_results": {"notes": ["The remaining notes are on the crystal's structure and ground state.", "Only estimates put some other structures of this formula higher, so one may still be lower. They rest partly on a stored DFT result in our DFT code's r²SCAN, shifted by a fit to the scale of our DFT code's r²SCAN+rVV10, and partly on structures that a learned potential relaxed, and DFT didn't."]}, "run_times": {"this_property": ["Our DFT code, r²SCAN+rVV10 single point with Bader charges (6 atoms, 847 k-points): 29 s on 4 vCPUs (Intel Xeon)."]}}